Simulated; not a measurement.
{"series": "Responses to fields and strains: HfO2 with 2n Y on cation sites and n anion vacancies, in a cell of 32 formula units, with the dopants filling adjacent cation planes in turn, normal to the polar phase's b axis, stress-free", "what_changes": "the number n", "about": "These values are gathered from the members' own records, and the series may have further members that aren't given here. A pair of members is compared in the methods that have both. The methods disagree on it if two put it in opposite orders, each by more than any stated margin, and it's otherwise too close to tell if one is within that margin. Signs are counted likewise. A percentage is null where the mean size is within the margin. Agreement between methods doesn't show that they're right.", "quantities": [{"quantity": "the polar phase's mean static permittivity", "methods_and_checks": ["DFT, for one domain at 0 K, from structures that the learned potential PET-MAD proposed. Each functional has its own relaxations. Against measurements, the static permittivity of stress-free cells in r²SCAN+rVV10 had errors of −31 to +145% (8 values) in HfO2 and its alloys and −11 to +27% (6 values) in ZrO2 and its alloys."], "members": [{"member": "n = 0 (Hf32O64)", "r²SCAN+rVV10": 20.9, "r²SCAN": 21.6, "PBEsol": 22.3, "LDA": 21.1, "HSE06": 20.8}, {"member": "n = 1 (Hf30Y2O63)", "r²SCAN+rVV10": 21.3, "r²SCAN": 22.1, "PBEsol": 22.6, "LDA": 21.4, "HSE06": 21.3}, {"member": "n = 2 (Hf28Y4O62)", "r²SCAN+rVV10": 21.7, "r²SCAN": 22.3, "PBEsol": 23.1, "LDA": 22.0, "HSE06": 21.5}], "agreement": {"margin": 0.2, "all methods": {"on_each_member's_sign": {"agree": 3, "disagree": 0}, "on_each_pair's_order": {"agree": 2, "disagree": 0, "too_close_to_tell": 1}}, "r²SCAN against r²SCAN+rVV10": {"on_each_member's_sign": {"agree": 3, "disagree": 0}, "on_each_pair's_order": {"agree": 2, "disagree": 0, "too_close_to_tell": 1}, "mean_difference": 0.7, "mean_absolute_difference_as_percent_of_the_mean_size": 3.3, "mean_absolute_difference_in_changes_between_members_as_percent_of_their_mean_size": 25.0}, "PBEsol against r²SCAN+rVV10": {"on_each_member's_sign": {"agree": 3, "disagree": 0}, "on_each_pair's_order": {"agree": 3, "disagree": 0}, "mean_difference": 1.37, "mean_absolute_difference_as_percent_of_the_mean_size": 6.4, "mean_absolute_difference_in_changes_between_members_as_percent_of_their_mean_size": 12.5}, "LDA against r²SCAN+rVV10": {"on_each_member's_sign": {"agree": 3, "disagree": 0}, "on_each_pair's_order": {"agree": 3, "disagree": 0}, "mean_difference": 0.2, "mean_absolute_difference_as_percent_of_the_mean_size": 0.9, "mean_absolute_difference_in_changes_between_members_as_percent_of_their_mean_size": 25.0}, "HSE06 against r²SCAN+rVV10": {"on_each_member's_sign": {"agree": 3, "disagree": 0}, "on_each_pair's_order": {"agree": 2, "disagree": 0, "too_close_to_tell": 1}, "mean_difference": -0.1, "mean_absolute_difference_as_percent_of_the_mean_size": 0.5, "mean_absolute_difference_in_changes_between_members_as_percent_of_their_mean_size": 25.0}}}, {"quantity": "the polar phase's e33, in C/m²", "methods_and_checks": ["DFT, for one domain at 0 K, from structures that the learned potential PET-MAD proposed. Each functional has its own relaxations. Signs are for an axis along the polarisation, as counted from the fluorite structure. This quantity wasn't checked against measurements in HfO2 or ZrO2."], "members": [{"member": "n = 0 (Hf32O64)", "r²SCAN+rVV10": -1.4, "r²SCAN": -1.27, "PBEsol": -1.34, "LDA": -1.47, "HSE06": -1.3}, {"member": "n = 1 (Hf30Y2O63)", "r²SCAN+rVV10": -1.53, "r²SCAN": -1.4, "PBEsol": -1.44, "LDA": -1.59, "HSE06": -1.4}, {"member": "n = 2 (Hf28Y4O62)", "r²SCAN": -0.99, "PBEsol": -0.99, "LDA": -1.07, "HSE06": -0.92}]}, {"quantity": "the polar phase's d33 with its plane clamped, in pm/V", "methods_and_checks": ["DFT, for one domain at 0 K, from structures that the learned potential PET-MAD proposed. Each functional has its own relaxations. Signs are for an axis along the polarisation, as counted from the fluorite structure. This quantity wasn't checked against measurements in HfO2 or ZrO2."], "members": [{"member": "n = 0 (Hf32O64)", "r²SCAN+rVV10": -3.42, "r²SCAN": -3.1, "PBEsol": -3.42, "LDA": -3.64, "HSE06": -3.11}, {"member": "n = 1 (Hf30Y2O63)", "r²SCAN+rVV10": -3.99, "r²SCAN": -3.63, "PBEsol": -3.9, "LDA": -4.18, "HSE06": -3.56}, {"member": "n = 2 (Hf28Y4O62)", "r²SCAN": -2.63, "PBEsol": -2.72, "LDA": -2.84, "HSE06": -2.4}]}, {"quantity": "the tetragonal phase's mean static permittivity", "methods_and_checks": ["DFT, for one domain at 0 K, from structures that the learned potential PET-MAD proposed. Each functional has its own relaxations. Against measurements, the static permittivity of stress-free cells in r²SCAN+rVV10 had errors of −31 to +145% (8 values) in HfO2 and its alloys and −11 to +27% (6 values) in ZrO2 and its alloys."], "members": [{"member": "n = 0 (Hf32O64)", "r²SCAN+rVV10": 79.6, "r²SCAN": 122.1, "PBEsol": 85.4, "LDA": 56.2, "HSE06": 81.3}, {"member": "n = 1 (Hf30Y2O63)", "note": "In every method the tetragonal cell has distorted with the cell's own period, and only 46 to 72% of the Hf and Zr that could have eight bonds keep them. That can halve its permittivity. In r²SCAN+rVV10 the tetragonal cell would deform if it were wholly free, so its permittivity is only that of a held cell. The other methods weren't tested for that. The tetragonal phase's atoms moved further after its cell was relaxed, which leaves a stress of 0.4 GPa in PBEsol.", "PBEsol": 44.3, "LDA": 48.2, "HSE06": 55.6}, {"member": "n = 2 (Hf28Y4O62)", "note": "In every method the tetragonal cell has distorted with the cell's own period, and only 43% of the Hf and Zr that could have eight bonds keep them. That can halve its permittivity.", "r²SCAN+rVV10": 25.4, "r²SCAN": 26.8, "PBEsol": 27.2, "LDA": 25.6, "HSE06": 25.3}]}, {"quantity": "the monoclinic phase's mean static permittivity", "methods_and_checks": ["DFT, for one domain at 0 K, from structures that the learned potential PET-MAD proposed. Each functional has its own relaxations. Against measurements, the static permittivity of stress-free cells in r²SCAN+rVV10 had errors of −31 to +145% (8 values) in HfO2 and its alloys and −11 to +27% (6 values) in ZrO2 and its alloys."], "members": [{"member": "n = 0 (Hf32O64)", "r²SCAN+rVV10": 17.3, "r²SCAN": 17.6, "PBEsol": 18.2, "LDA": 17.5, "HSE06": 17.0}, {"member": "n = 1 (Hf30Y2O63)", "r²SCAN+rVV10": 17.2, "r²SCAN": 17.6, "PBEsol": 18.1, "LDA": 17.3, "HSE06": 16.9}, {"member": "n = 2 (Hf28Y4O62)", "r²SCAN+rVV10": 17.2, "r²SCAN": 17.5, "PBEsol": 18.0, "LDA": 17.2, "HSE06": 16.8}], "agreement": {"margin": 0.2, "all methods": {"on_each_member's_sign": {"agree": 3, "disagree": 0}, "on_each_pair's_order": {"agree": 0, "disagree": 0, "too_close_to_tell": 3}}, "r²SCAN against r²SCAN+rVV10": {"on_each_member's_sign": {"agree": 3, "disagree": 0}, "on_each_pair's_order": {"agree": 0, "disagree": 0, "too_close_to_tell": 3}, "mean_difference": 0.333, "mean_absolute_difference_as_percent_of_the_mean_size": 1.9, "mean_absolute_difference_in_changes_between_members_as_percent_of_their_mean_size": null}, "PBEsol against r²SCAN+rVV10": {"on_each_member's_sign": {"agree": 3, "disagree": 0}, "on_each_pair's_order": {"agree": 0, "disagree": 0, "too_close_to_tell": 3}, "mean_difference": 0.867, "mean_absolute_difference_as_percent_of_the_mean_size": 5.0, "mean_absolute_difference_in_changes_between_members_as_percent_of_their_mean_size": null}, "LDA against r²SCAN+rVV10": {"on_each_member's_sign": {"agree": 3, "disagree": 0}, "on_each_pair's_order": {"agree": 0, "disagree": 0, "too_close_to_tell": 3}, "mean_difference": 0.1, "mean_absolute_difference_as_percent_of_the_mean_size": 0.6, "mean_absolute_difference_in_changes_between_members_as_percent_of_their_mean_size": null}, "HSE06 against r²SCAN+rVV10": {"on_each_member's_sign": {"agree": 3, "disagree": 0}, "on_each_pair's_order": {"agree": 0, "disagree": 0, "too_close_to_tell": 3}, "mean_difference": -0.333, "mean_absolute_difference_as_percent_of_the_mean_size": 1.9, "mean_absolute_difference_in_changes_between_members_as_percent_of_their_mean_size": null}}}]}